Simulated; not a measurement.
{"title": "On bare bixbyite Y₂O₃(111), Hacac hands one acac to one Y atom, while the rest of it bonds to an O atom", "sort": "barrier of a ligand's transfer to an oxide", "process": "A model of a step in thermal atomic layer etching. Materials and reagents are varied systematically, so this pair needn't be a known or workable etch.", "equation": "O* + Hacac → O–H* + acac*", "notation": "A star marks what is bound to the surface. Each gas is the one written molecule, though some would condense or form dimers, as those of Al and Ga do strongly. acac is acetylacetonate.", "surface": "bare bixbyite Y₂O₃(111). The reacting atom is one of the top Y atoms, chosen for its low coordination. It starts with 5 O as neighbours. Only paths that hand the ligand to that atom were searched.", "series": [{"series": "On oxides, Hacac hands one acac to a metal atom, while the rest of it bonds to an O atom", "what_changes": "the surface", "here": "bare bixbyite Y₂O₃(111)"}, {"series": "On the (111) face of a bixbyite oxide, Hacac hands one acac to a metal atom, while the rest of it bonds to an O atom", "what_changes": "the compound", "here": "Y₂O₃"}, {"series": "On bare bixbyite Y₂O₃(111), HL hands one L to one Y atom, while the rest of it bonds to an O atom", "what_changes": "the ligand L", "here": "acac"}], "method": {"slab": "The slab was cut from the bulk crystal, with 3 trilayers, of which the lowest is held. Its back is bare and relaxed. For this record DFT relaxed all but the 40 held atoms of the slab's 120 (Y₄₈O₇₂), in a periodic cell of 14.97 by 14.97 Å at 120° (1.94 nm²) that is 27.5 Å high.", "dft": "Plane-wave PAW DFT, with a cutoff of 540 eV (around which the plane waves fade out), the Γ point alone, Gaussian smearing of 0.02 eV and a dipole correction. Each gas is one molecule in a box, at the same cutoff. Structures were converged on r²SCAN+rVV10's own forces, to 0.03 eV/Å unless a doubt says otherwise, by our optimiser, in which a learned potential only chooses the next point. Each energy is then a single point with a search for lower electronic states, magnetic ones included. The values in HSE06-D3(BJ), rev-vdW-DF2, RPBE and ωB97M-V are such single points on r²SCAN+rVV10's structures, and not those methods' own minima or saddles. RPBE has no dispersion term, so can put a state that dispersion binds, as it does a large adsorbed molecule, far too high.", "search": "Paths were searched with the potential PET-MAD (PET-MAD-S 1.6, learned from r²SCAN without spin), with D3(BJ) added. From 16 choices of reacting atoms it relaxed 224 poses with the bonds half made, tried to climb from 32 of them to saddles, and drove the bonds from 20 other starts, and found 20 paths, repeats included. The choices were of these sorts: H goes to a bridging O of the same Y atom; H goes to a bridging O that isn't bonded to that Y atom. 3 of the lowest paths were then tried in DFT. The record gives one that runs downhill from the gas if there is one, and otherwise the lowest, preferring those without side reactions. Each saddle has a negative curvature in DFT, and was followed down on both sides. A lower path, or another reaction altogether, may exist. Any barrier between the gas and the path's start wasn't searched for in DFT.", "zero_point_terms": "They are harmonic, from the vibrations of 11 atoms at and around the reacting bonds, with all the others held. None is given for a value whose free molecule isn't wholly among those atoms.", "warnings": "The optimiser's points go through the program's interface for dynamics, which can warn of a trajectory's energy whenever the search jumps to an unrelated structure. A real change of electronic state at a given structure shows against its single point, and is then listed as a doubt."}, "known_errors": ["This sort of step hasn't been checked against measurements on surfaces.", "A search with twice the effort and another seed led DFT to a highest saddle or a product over 0.1 eV lower in 8 of 28 repeated cases (by up to 1.19 eV), and to another sort of outcome in 3. On bare oxides alone, it found a lower one in 4 of 7. A finer k-mesh changed 14 cases' energies by 0.003 eV on average (0.4% of their mean size), and by at most 0.01.", "Molecules and crystals passed our check of the changes between like cases, against measured or tabulated enthalpies, which include the vibrations that these energies lack. r²SCAN+rVV10's mean errors, with their shares of the enthalpies' mean size, were 0.17 eV (5%) for 19 sublimations of halides, 0.10 eV (9%) for 13 gaseous dimers and adducts, 0.31 eV (33%) for 9 gas reactions that each exchange two to four F for Cl (half of it from InF₃ alone) and 0.33 eV (35%) for 4 reactions that form gaseous acetylacetonates. In the first two groups its values mostly lie above the enthalpies. On r²SCAN+rVV10's structures the four shares were 4, 8, 50 and 52% in HSE06-D3(BJ); 11, 10, 39 and 46% in rev-vdW-DF2; 43, 42, 41 and 53% in RPBE; 4, 5, 35 and 24% in ωB97M-V.", "Energies are electronic ones, extrapolated to no smearing, with no zero-point, thermal or entropy terms and no spin–orbit coupling. They hold for this slab and coverage, and the slab's size wasn't varied for this case."], "doubts": ["Some of these results are doubtful; see the notes after them."], "reacting_bonds": {"site_and_mechanism": "H goes to a bridging O of the same Y atom", "bonds_to_form": ["O128–Y106", "H121–O109"], "bonds_to_break": ["H121–O128"], "bonds_free_to_break_or_stay": ["O109–Y106"]}, "outcome": "One saddle was found on the path.", "values": [{"quantity": "barrier", "definition": "The energy of the saddle less that of the path's start.", "eV": {"r²SCAN+rVV10": 0.16, "HSE06-D3(BJ)": 0.15, "rev-vdW-DF2": 0.16, "RPBE": 0.09, "ωB97M-V": 0.16}, "agreement": "The slab's 4 methods with dispersion span 0.01 eV, or 6% of r²SCAN+rVV10's value.", "zero_point_term_to_add_eV": {"r²SCAN+rVV10": -0.06}}, {"quantity": "saddle's energy from the gas", "definition": "The energy of the saddle less that of the reactants apart. It's negative where the saddle lies below the gas's level.", "eV": {"r²SCAN+rVV10": -1.5, "HSE06-D3(BJ)": -1.49, "rev-vdW-DF2": -1.24, "RPBE": 0.01, "ωB97M-V": -1.57}, "agreement": "The slab's 4 methods with dispersion agree on the sign, and span 0.33 eV, or 22% of r²SCAN+rVV10's value."}, {"quantity": "reverse barrier", "definition": "The energy of the saddle less that of the path's end.", "eV": {"r²SCAN+rVV10": 1.08, "HSE06-D3(BJ)": 1.16, "rev-vdW-DF2": 0.97, "RPBE": 1.02, "ωB97M-V": 1.17}, "agreement": "The slab's 4 methods with dispersion span 0.20 eV, or 19% of r²SCAN+rVV10's value.", "zero_point_term_to_add_eV": {"r²SCAN+rVV10": -0.06}}, {"quantity": "adsorption energy", "definition": "The energy of the path's start less that of the reactants apart. It's negative where the gas binds, before it reacts. Only places near the reacting sites were searched.", "eV": {"r²SCAN+rVV10": -1.67, "HSE06-D3(BJ)": -1.64, "rev-vdW-DF2": -1.4, "RPBE": -0.09, "ωB97M-V": -1.73}, "agreement": "The slab's 4 methods with dispersion agree on the sign, and span 0.33 eV, or 20% of r²SCAN+rVV10's value. RPBE, without dispersion, has the same sign as r²SCAN+rVV10."}, {"quantity": "reaction energy", "definition": "The energy of the path's end less that of the reactants apart. It's negative where the step releases energy. The product is the minimum in which this path ends, and may not be the lowest.", "eV": {"r²SCAN+rVV10": -2.59, "HSE06-D3(BJ)": -2.66, "rev-vdW-DF2": -2.21, "RPBE": -1.01, "ωB97M-V": -2.73}, "agreement": "The slab's 4 methods with dispersion agree on the sign, and span 0.52 eV, or 20% of r²SCAN+rVV10's value. RPBE, without dispersion, has the same sign as r²SCAN+rVV10."}, {"quantity": "reaction energy to the lowest product found", "definition": "The same equation's energy, to a product that DFT relaxed from a given start, which came from a separate calculation of this gas's adsorption anywhere on this face. No path to that product is given. This case's series take this value. Its route or site: H goes to a bridging O that isn't bonded to that Y atom. In it Y106 is bonded to O115, O80, O109, O111 and O88; O118 is bonded to H121, Y100, Y95 and Y103; H121 is bonded to O118; O128 is bonded to C126, Y103 and Y97. In that product the ligand is mainly on another metal atom than the reacting one.", "eV": {"r²SCAN+rVV10": -3.44, "HSE06-D3(BJ)": -3.46, "rev-vdW-DF2": -3.04, "RPBE": -1.81, "ωB97M-V": -3.67}, "agreement": "The slab's 4 methods with dispersion agree on the sign, and span 0.63 eV, or 18% of r²SCAN+rVV10's value. RPBE, without dispersion, has the same sign as r²SCAN+rVV10."}, {"quantity": "reaction energy once the surface has settled", "definition": "The same equation's energy, with the surface after in the lowest form that a separate search found for the ligand on that atom. It was relaxed by DFT, at a cutoff of 570 eV throughout, and no path to it was calculated. This record's doubts don't cover that form. The surface's own O may have changed sites or bonds in it.", "eV": {"r²SCAN+rVV10": -3.22, "rev-vdW-DF2": -2.82, "RPBE": -1.63, "HSE06-D3(BJ)": -3.21, "ωB97M-V": -3.45}, "agreement": "The slab's 4 methods with dispersion agree on the sign, and span 0.63 eV, or 20% of r²SCAN+rVV10's value. RPBE, without dispersion, has the same sign as r²SCAN+rVV10."}], "rate_constants": {"about": "log₁₀ of rates in s⁻¹ over one saddle at one site, by harmonic transition-state theory. Each takes its method's energies, and r²SCAN+rVV10's quantum vibrations of the atoms that the zero-point terms cover, with those under 50 cm⁻¹ raised to that. The spread is that of the methods with dispersion. It isn't the whole error, since tunnelling, other paths, anharmonic motion and the other atoms' entropy are left out. None is given where a barrier is too low for the theory, or from a molecule that the method binds by under 3kT. They haven't been checked against measurements, and aren't rates of growth or etching.", "tables": [{"of": "From the path's start over the saddle. The molecule can desorb instead, so this doesn't rank gases by how readily they react.", "rates": [{"celsius": 150, "log10_per_second": {"r²SCAN+rVV10": 11.5, "HSE06-D3(BJ)": 11.7, "rev-vdW-DF2": 11.6, "RPBE": null, "ωB97M-V": 11.5}, "spread_in_decades": 0.2}, {"celsius": 250, "log10_per_second": {"r²SCAN+rVV10": 11.8, "HSE06-D3(BJ)": 11.9, "rev-vdW-DF2": 11.8, "RPBE": null, "ωB97M-V": 11.8}, "spread_in_decades": 0.1}, {"celsius": 350, "log10_per_second": {"r²SCAN+rVV10": 11.9, "HSE06-D3(BJ)": 12.1, "rev-vdW-DF2": 12.0, "RPBE": null, "ωB97M-V": 12.0}, "spread_in_decades": 0.2}]}, {"of": "Backwards from the path's end over the saddle.", "rates": [{"celsius": 150, "log10_per_second": {"r²SCAN+rVV10": 0.4, "HSE06-D3(BJ)": -0.5, "rev-vdW-DF2": 1.8, "RPBE": 1.2, "ωB97M-V": -0.5}, "spread_in_decades": 2.3}, {"celsius": 250, "log10_per_second": {"r²SCAN+rVV10": 2.8, "HSE06-D3(BJ)": 2.0, "rev-vdW-DF2": 3.9, "RPBE": 3.4, "ωB97M-V": 2.0}, "spread_in_decades": 1.9}, {"celsius": 350, "log10_per_second": {"r²SCAN+rVV10": 4.4, "HSE06-D3(BJ)": 3.7, "rev-vdW-DF2": 5.3, "RPBE": 4.9, "ωB97M-V": 3.7}, "spread_in_decades": 1.6}]}]}, "notes": ["In the potential, 6 of the 20 paths that were found reached the product with no saddle."], "states": {"about": "All of these are r²SCAN+rVV10's, unless a key names another method. An atom's number is its place in the cell, and a bonded neighbour is any atom within about 1.3 times the sum of the covalent radii, which at a saddle can be a mere contact. Energies count from the surface before the step, with any arriving gas far away. An imaginary wavenumber is from DFT's curvature along a direction that the optimiser's model gave, so its size is a lower limit. Stiff vibrations are the harmonic ones above 1300 cm⁻¹, of the atoms around the reacting bonds alone. A slab's gap and edges are those of the whole thin slab at its k-points, surface states and underside included, so they aren't the material's own. Where a molecule has no bound empty level, its LUMO is a state of its box. The dipole is the whole cell's, and is positive where its positive end is on top.", "in_order": [{"state": "the surface before the step", "is": "a minimum", "lengths_Å": {"O109–Y106": 2.24}, "bonded_neighbours_Å": {"Y106": "O115 2.18, O80 2.20, O111 2.24, O109 2.24, O88 2.40", "O109": "Y99 2.23, Y107 2.24, Y106 2.24"}, "bader_charges_e": {"Y106": 2.19, "O109": -1.48}, "gap_eV": {"r²SCAN+rVV10": 3.51, "HSE06-D3(BJ)": 4.38}, "band_edges_from_the_vacuum_eV": {"r²SCAN+rVV10": {"highest_filled": -5.7, "lowest_empty": -2.19}, "HSE06-D3(BJ)": {"highest_filled": -6.37, "lowest_empty": -1.99}}, "dipole_e_Å": 0.0}, {"state": "the arriving gas", "is": "a molecule of C₅H₈O₂", "lengths_Å": {"H121–O128": 1.03}, "stiff_vibrations_per_cm": [1368, 1594, 2594], "bonded_neighbours_Å": {"H121": "O128 1.03", "O128": "H121 1.03, C126 1.31"}, "bader_charges_e": {"H121": 0.64, "O128": -1.2}, "homo_lumo_gap_eV": {"r²SCAN+rVV10": 4.08, "HSE06-D3(BJ)": 4.96}}, {"state": "the path's start", "is": "a minimum", "energy_eV": -1.67, "lengths_Å": {"O128–Y106": 2.71, "H121–O109": 2.6, "H121–O128": 1.01, "O109–Y106": 2.24}, "stiff_vibrations_per_cm": [1340, 1488, 2958], "bonded_neighbours_Å": {"Y106": "O115 2.20, O80 2.21, O109 2.24, O111 2.24, O88 2.39, O128 2.71", "O109": "Y107 2.22, Y106 2.24, Y99 2.24", "H121": "O128 1.01", "O128": "H121 1.01, C126 1.32, Y106 2.71"}, "bader_charges_e": {"Y106": 2.2, "O109": -1.47, "H121": 0.65, "O128": -1.22, "sum over the atoms from the gas": -0.06}, "gap_eV": {"r²SCAN+rVV10": 2.21, "HSE06-D3(BJ)": 3.23}, "dipole_e_Å": 0.53, "other_bonds_since_the_reactants": "Y99–O122 and Y103–C125 formed"}, {"state": "the saddle", "is": "a saddle", "energy_eV": -1.5, "lengths_Å": {"O128–Y106": 2.61, "H121–O109": 1.68, "H121–O128": 1.04, "O109–Y106": 2.29}, "angles_deg": {"H121–O128–Y106": 73, "O109–Y106–O128": 62, "O128–H121–O109": 140, "Y106–O109–H121": 77}, "imaginary_wavenumber_per_cm": 245, "stiff_vibrations_per_cm": [1376, 2556], "bonded_neighbours_Å": {"Y106": "O115 2.16, O80 2.19, O111 2.23, O109 2.29, O88 2.38, O128 2.61", "O109": "Y99 2.28, Y107 2.29, Y106 2.29", "H121": "O128 1.04", "O128": "H121 1.04, C126 1.32, Y106 2.61"}, "bader_charges_e": {"Y106": 2.19, "O109": -1.46, "H121": 0.65, "O128": -1.25, "sum over the atoms from the gas": -0.08}, "gap_eV": {"r²SCAN+rVV10": 2.49, "HSE06-D3(BJ)": 3.52}, "dipole_e_Å": 0.42, "other_bonds_since_the_reactants": "Y99–O122 formed"}, {"state": "the path's end", "is": "a minimum", "energy_eV": -2.59, "lengths_Å": {"O128–Y106": 2.39, "H121–O109": 0.97, "H121–O128": 2.06, "O109–Y106": 2.44}, "stiff_vibrations_per_cm": [1526, 3692], "bonded_neighbours_Å": {"Y106": "O115 2.12, O111 2.23, O80 2.26, O88 2.36, O128 2.39, O109 2.44", "O109": "H121 0.97, Y107 2.33, Y106 2.44, Y99 2.44", "H121": "O109 0.97", "O128": "C126 1.26, Y106 2.39"}, "bader_charges_e": {"Y106": 2.22, "O109": -1.38, "H121": 0.59, "O128": -1.29, "sum over the atoms from the gas": -0.26}, "gap_eV": {"r²SCAN+rVV10": 3.43, "HSE06-D3(BJ)": 4.41}, "dipole_e_Å": 0.13, "other_bonds_since_the_reactants": "Y99–O122 and Y103–C125 formed"}]}, "structures": {"about": "Positions in Å of the reacting groups and the atoms that hold them, with the vacuum along +z. The minima and saddles are r²SCAN+rVV10's. The slab is periodic in its plane, so two bonded atoms may be printed a cell apart.", "the path's start": "O80 9.27 3.38 11.06; O88 9.48 0.77 12.39; Y99 7.41 0.05 13.09; Y103 11.56 0.19 13.13; Y106 9.35 3.01 13.23; Y107 5.40 3.34 13.22; O109 7.28 2.23 13.58; O111 9.40 5.21 13.61; O115 11.40 2.35 13.69; H121 8.73 1.37 15.56; O122 8.48 -0.22 15.27; C123 9.61 -0.69 15.64; C124 9.77 -2.18 15.74; C125 10.69 0.15 15.96; C126 10.55 1.53 16.04; C127 11.60 2.43 16.56; O128 9.38 2.10 15.79; H129 8.87 -2.67 15.37; H130 9.90 -2.46 16.79; H131 10.68 -2.53 15.24; H132 11.65 -0.29 16.22; H133 11.51 3.41 16.10; H134 12.59 2.02 16.37; H135 11.46 2.53 17.64", "the saddle": "O80 9.27 3.38 11.04; O88 9.47 0.80 12.38; Y99 7.41 0.01 13.08; Y103 11.54 0.21 13.16; Y106 9.38 3.03 13.20; Y107 5.41 3.33 13.25; O109 7.32 2.19 13.76; O111 9.40 5.22 13.59; O115 11.39 2.39 13.68; H121 8.25 1.87 15.12; O122 8.34 -0.45 15.16; C123 9.46 -0.69 15.67; C124 9.87 -2.12 15.89; C125 10.38 0.33 16.03; C126 10.11 1.69 16.06; C127 11.09 2.63 16.68; O128 9.01 2.30 15.68; H129 9.05 -2.78 15.62; H130 10.14 -2.29 16.93; H131 10.78 -2.36 15.32; H132 11.34 0.02 16.43; H133 11.13 3.55 16.09; H134 12.08 2.19 16.74; H135 10.74 2.88 17.68", "the path's end": "O80 9.26 3.38 11.08; O88 9.46 0.82 12.41; Y99 7.49 -0.11 13.11; Y103 11.55 0.20 13.21; Y106 9.45 3.00 13.30; Y107 5.27 3.41 13.20; O109 7.19 2.22 13.77; O111 9.39 5.22 13.60; O115 11.45 2.40 13.62; H121 7.37 2.10 14.72; O122 8.60 -0.62 15.03; C123 9.70 -0.78 15.64; C124 10.11 -2.20 15.96; C125 10.59 0.25 16.01; C126 10.30 1.64 16.01; C127 11.28 2.55 16.70; O128 9.26 2.15 15.53; H129 9.28 -2.88 15.74; H130 10.38 -2.31 17.01; H131 11.00 -2.49 15.38; H132 11.50 -0.07 16.49; H133 11.32 3.50 16.18; H134 12.28 2.11 16.74; H135 10.94 2.72 17.72"}, "notes_on_the_results": {"doubts": ["Another proposed path, which might be lower, came to nothing in DFT. The path has a hump, at which no saddle was found.", "The highest saddle lies 1.4 eV above the top of the potential's best path. Either the potential is that far off here, or DFT has lost a lower route."]}, "run_times": ["search for a molecule's low forms with the learned potential OrbMol-v2 (15 atoms): 105 s on 8 vCPUs (AMD EPYC).", "search for the step's paths with the learned potential PET-MAD and D3(BJ) (135 atoms): 4,678 s on 16 vCPUs (AMD EPYC).", "r²SCAN+rVV10 relaxation, with the learned potential PET-MAD choosing the steps, 10 runs (120 to 135 atoms): 49 to 229 s each on 16 vCPUs (AMD EPYC, AMD EPYC 9755, Intel Xeon).", "r²SCAN+rVV10 single point, with a search for lower electronic states, 13 runs (120 to 135 atoms): 120 to 1,705 s each on 16 vCPUs (AMD EPYC, AMD EPYC 9755, Intel Xeon).", "r²SCAN+rVV10 relaxation of a molecule in the DFT code, with the learned potential PET-MAD choosing the steps (15 atoms): 26 s on 8 vCPUs (AMD EPYC).", "r²SCAN+rVV10 single point of a molecule in the DFT code, with a search for lower electronic states, 2 runs (15 atoms): 35 to 48 s each on 8 vCPUs (AMD EPYC).", "r²SCAN+rVV10 search for saddles and their ends in the DFT code, with the learned potential PET-MAD choosing the steps (135 atoms): 3,495 s on 16 vCPUs (AMD EPYC).", "rev-vdW-DF2 single point of a molecule in the DFT code, with a search for lower electronic states, 2 runs (15 atoms): 24 to 30 s each on 8 vCPUs (AMD EPYC).", "RPBE single point of a molecule in the DFT code, with a search for lower electronic states, 2 runs (15 atoms): 13 to 18 s each on 8 vCPUs (AMD EPYC).", "HSE06-D3(BJ) single point of a molecule in the DFT code, with a search for lower electronic states (15 atoms): 35 s on 8 vCPUs (AMD EPYC).", "ωB97M-V single point of a molecule in the DFT code, with a search for lower electronic states (15 atoms): 82 s on 8 vCPUs (AMD EPYC).", "rev-vdW-DF2 single point, with a search for lower electronic states, 4 runs (120 to 135 atoms): 75 to 138 s each on 16 vCPUs (AMD EPYC, AMD EPYC 9755, Intel Xeon).", "RPBE single point, with a search for lower electronic states, 4 runs (120 to 135 atoms): 60 to 115 s each on 16 vCPUs (AMD EPYC, AMD EPYC 9755, Intel Xeon).", "HSE06-D3(BJ) single point, with a search for lower electronic states, 2 runs (120 to 135 atoms): 20 to 29 s each on one H100.", "ωB97M-V single point, with a search for lower electronic states, 2 runs (120 to 135 atoms): 43 to 91 s each on one H100.", "rev-vdW-DF2 single points on 3 structures in the DFT code, with a search for lower electronic states (135 atoms): 327 s on 16 vCPUs (Intel Xeon).", "RPBE single points on 3 structures in the DFT code, with a search for lower electronic states (135 atoms): 539 s on 16 vCPUs (Intel Xeon).", "HSE06-D3(BJ) single points on 3 structures in the DFT code, with a search for lower electronic states (135 atoms): 71 s on one H100.", "ωB97M-V single points on 3 structures in the DFT code, with a search for lower electronic states (135 atoms): 6,187 s on 16 vCPUs (AMD EPYC).", "r²SCAN+rVV10 force constants by finite differences in the DFT code, 4 runs (120 to 135 atoms): 693 to 1,687 s each on 16 vCPUs (AMD EPYC, Intel Xeon).", "r²SCAN+rVV10 force constants by finite differences in the DFT code (15 atoms): 110 s on 8 vCPUs (AMD EPYC).", "search for low forms with the learned potential PET-MAD and D3(BJ), 4 runs (122 to 135 atoms): 1,667 to 3,117 s each on 16 vCPUs (AMD EPYC).", "search for low forms with the learned potential PET-MAD and D3(BJ) (120 atoms): 2,345 s on 32 vCPUs (AMD EPYC).", "HSE06-D3(BJ) single point, with a search for lower electronic states, 2 runs (120 to 135 atoms): 18 to 20 s each on one H200.", "ωB97M-V single point, with a search for lower electronic states, 2 runs (120 to 135 atoms): 44 to 57 s each on one H200.", "r²SCAN+rVV10 relaxation of a molecule in the DFT code, with the learned potential OrbMol-v2 choosing the steps (15 atoms): 28 s on 16 vCPUs (AMD EPYC).", "HSE06-D3(BJ) single point of a molecule in the DFT code, with a search for lower electronic states (15 atoms): 13 s on one H200.", "ωB97M-V single point of a molecule in the DFT code, with a search for lower electronic states (15 atoms): 21 s on one H200."]}